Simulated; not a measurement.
{"formula": "Ta3B2", "space_group": "P4/mbm", "property": "dilute substitutional solute", "of": {"solute": "Cu"}, "method": {"name": "r²SCAN supercell, relaxed in a fixed cell and corrected for its strain", "program": "dft", "known_error": "In pure non-magnetic metals, plain r²SCAN missed 22 measured heats of solution by 0.13 eV on average and up to 0.5, 32 changes of volume by 0.6 Å³ and up to 3.8, with transition metals' the worst, and 18 bindings with a vacancy by 0.07 eV and up to 0.2, and all three heats at saturation were 0.3 to 0.7 eV too high; no compound was checked."}, "notes": ["One atom of Cu took the place of one of B or Ta in a supercell of 60 atoms that repeats every 9.3 Å, and the atoms were relaxed in the fixed cell. Each of three unlike sites was calculated.", "An element's sites are numbered in the order in which the structure lists them.", "The values leave out spin–orbit coupling."], "structure": {"cell": {"a": 6.183, "c": 3.286}, "sites": [["Ta", "2a", 0, 0, 0], ["Ta", "4h", 0.177, 0.677, 0.5], ["B", "4g", 0.3915, 0.8915, 0]], "relaxed_in": "r²SCAN", "starting_structure": "a calculated one from the Materials Project"}, "values": {"replaces": "B", "heat_of_solution_from_its_element_eV": 1.03, "chemical_potential_of_the_replaced_atom_for_that_heat_from_its_element_eV": -1.85, "heat_of_solution_at_saturation_eV": 1.03, "change_of_volume_Å3_per_solute_atom": 7.6}, "ground_state": {"method": "r²SCAN", "program": "dft", "energy_above_hull_meV_per_atom": 0, "magnetic_order": "none"}, "notes_on_the_results": {"notes": ["Its heat of solution on B is 1.03 eV, counted from fcc Cu (space group Fm-3m). That is for the growth of the host that favours the solute most, with a chemical potential, counted from the element at 0 K, of −1.85 eV for B, in equilibrium with elemental Ta. The heat would be 1.33 eV on Ta1 and 3.77 eV on Ta2, in the growth that favours each. So those differences needn't be site preferences. The Cu prefers the site of B to that of Ta1 by 0.47 eV where the host is grown poorest in B, and the site of B to that of Ta1 by 0.04 eV where it is poorest in Ta. None of the compounds of Cu that were calculated would form first in that growth, so the heat at saturation is the same. The higher the heat at saturation, the less dissolves.", "With the Cu on B, relaxing moves the nearest atom, B, by 0.12 Å outwards. The Cu ends 0.02 Å off the site, and as nearest neighbours has 1 B at 2.04 Å. By the cell's stress and the host's bulk modulus, each atom of Cu would swell the crystal by 7.6 Å³, or 61% of a mean atom's volume. For the fixed cell's strain, 0.04 eV has been taken off its energy there. For a large misfit, larger cells changed the heats by up to 0.2 eV in our three tests, and may change them by more. The Cu has next to no moment.", "On Ta1 the Cu would change the volume by −5.0 Å³, and has 4 B at 2.54 Å and 8 Ta at 2.79 Å. On Ta2 it would change the volume by −2.0 Å³, and has 6 B at 2.28 to 2.84 Å and 5 Ta at 2.77 to 2.86 Å.", "No site between the atoms was calculated. Each cell was relaxed again after the Cu had been pushed 0.3 Å off its place, so that no symmetry could hold it. That gained no more than 0.02 eV. A lower form may still have been missed. Zero-point motion and the entropy of vibrations are left out."]}, "run_times": {"this_property": ["Choice of a supercell: 2 s on 16 vCPUs (Intel Xeon).", "r²SCAN single point, 9 runs: from 31 s (10 atoms, 1,080 k-points) to 4.2 min (60 atoms, 180 k-points) on 16 vCPUs (AMD EPYC), summing to 16 min.", "r²SCAN relaxation in a fixed cell, 9 runs (60 atoms, 24 k-points): from 38 s (4 steps) to 1.7 min (6 steps) on 16 vCPUs (AMD EPYC), summing to 9.2 min.", "Together these used 6.7 vCPU-hours.", "Its runs, timed or not, include those on the perfect crystal, but not any shared ones behind its elements' energies and its competing phases."]}}